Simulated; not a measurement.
{"series": "Core levels of the products of the adsorption of the hydrides of group 15 on bare Ir(111)", "what_changes": "the element", "about": "These values are gathered from the members' own records, and the series may have further members that aren't given here. A pair of members is compared in the methods that have both. The methods disagree on it if two put it in opposite orders, each by more than any stated margin, and it's otherwise too close to tell if one is within that margin. Signs are counted likewise. A percentage is null where the mean size is within the margin. Agreement between methods doesn't show that they're right.", "quantities": [{"quantity": "shift of the named atom's line from the free molecule's, in eV", "methods_and_checks": ["Plane-wave PAW DFT in VASP 6.6.1, as the difference of total energies with and without a core hole, corrected on a surface for the hole's periodic images. Each functional takes the same structure, which r²SCAN+rVV10 in our DFT code relaxed, mostly from a learned potential's proposal. Each element's binding energies are tied to one measured line, so the functionals' agreement on their size shows little, and it's their changes between members that test them. The runs have a frozen core, and on our test molecules r²SCAN's 2p shifts of Al, Si, P and S were on average 6 to 7% larger than all-electron PySCF's, by up to 0.6 eV, and some metals' were off by as large a share or more. A small shift whose initial- and final-state parts nearly cancel can be off by a larger one. A member with unlike atoms of an element gives the sort that its note names. Unless the quantity names an element, that atom can be of another element from one member to the next, as the one that binds comes first. Outside metals each face has its own zero, its vacuum level, so a change of binding energy between faces includes that of their potentials, and spectra wouldn't show it as it stands. Members can differ in their site and coverage, and their own records have the known errors."], "members": [{"member": "PH3", "note": "2p3/2 of P in PH2, bonded to 2 H, and to 2 Ir of the surface; counted from free PH3's P bonded to 3 H; its sort is unchecked against measurements", "r²SCAN": -1.54, "RPBE": -1.72, "PBEsol": -1.44}, {"member": "AsH3", "note": "3d5/2 of As, bonded to 3 Ir of the surface; counted from free AsH3's As bonded to 3 H; its sort is unchecked against measurements", "r²SCAN": -2.74, "RPBE": -2.8, "PBEsol": -2.46}], "agreement": {"margin": 0.1, "all methods": {"on_each_member's_sign": {"agree": 2, "disagree": 0}, "on_each_pair's_order": {"agree": 1, "disagree": 0}}, "RPBE against r²SCAN": {"on_each_member's_sign": {"agree": 2, "disagree": 0}, "on_each_pair's_order": {"agree": 1, "disagree": 0}, "mean_difference": -0.12, "mean_absolute_difference_as_percent_of_the_mean_size": 5.6, "mean_absolute_difference_in_changes_between_members_as_percent_of_their_mean_size": 10.0}, "PBEsol against r²SCAN": {"on_each_member's_sign": {"agree": 2, "disagree": 0}, "on_each_pair's_order": {"agree": 1, "disagree": 0}, "mean_difference": 0.19, "mean_absolute_difference_as_percent_of_the_mean_size": 8.9, "mean_absolute_difference_in_changes_between_members_as_percent_of_their_mean_size": 15.0}}}, {"quantity": "shift from the substrate's own line, of a surface atom that the species has changed, in eV", "methods_and_checks": ["Plane-wave PAW DFT in VASP 6.6.1, as the difference of total energies with and without a core hole, corrected on a surface for the hole's periodic images. Each functional takes the same structure, which r²SCAN+rVV10 in our DFT code relaxed, mostly from a learned potential's proposal. Each element's binding energies are tied to one measured line, so the functionals' agreement on their size shows little, and it's their changes between members that test them. The runs have a frozen core, and on our test molecules r²SCAN's 2p shifts of Al, Si, P and S were on average 6 to 7% larger than all-electron PySCF's, by up to 0.6 eV, and some metals' were off by as large a share or more. A small shift whose initial- and final-state parts nearly cancel can be off by a larger one. A member with unlike atoms of an element gives the sort that its note names. Unless the quantity names an element, that atom can be of another element from one member to the next, as the one that binds comes first. Outside metals each face has its own zero, its vacuum level, so a change of binding energy between faces includes that of their potentials, and spectra wouldn't show it as it stands. Members can differ in their site and coverage, and their own records have the known errors."], "members": [{"member": "PH3", "note": "4f7/2 of surface Ir bonded to 9 Ir, and to P of the species; its sort is unchecked against measurements", "r²SCAN": -0.17, "RPBE": -0.18, "PBEsol": -0.19}, {"member": "AsH3", "note": "4f7/2 of surface Ir bonded to 9 Ir, and to As of the species; its sort is unchecked against measurements", "r²SCAN": -0.35, "RPBE": -0.35, "PBEsol": -0.35}], "agreement": {"margin": 0.1, "all methods": {"on_each_member's_sign": {"agree": 2, "disagree": 0}, "on_each_pair's_order": {"agree": 1, "disagree": 0}}, "RPBE against r²SCAN": {"on_each_member's_sign": {"agree": 2, "disagree": 0}, "on_each_pair's_order": {"agree": 1, "disagree": 0}, "mean_difference": -0.005, "mean_absolute_difference_as_percent_of_the_mean_size": 1.9, "mean_absolute_difference_in_changes_between_members_as_percent_of_their_mean_size": 5.6}, "PBEsol against r²SCAN": {"on_each_member's_sign": {"agree": 2, "disagree": 0}, "on_each_pair's_order": {"agree": 1, "disagree": 0}, "mean_difference": -0.01, "mean_absolute_difference_as_percent_of_the_mean_size": 3.8, "mean_absolute_difference_in_changes_between_members_as_percent_of_their_mean_size": 11.1}}}]}